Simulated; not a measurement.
{"formula": "ZnGa2S4", "space_group": "I-4", "property": "relaxed structure and ground state", "method": {"name": "MS2", "program": "VASP 6.6.1", "in_general": "The crystal is relaxed with density functional theory in VASP, a plane-wave PAW code, using MS2, a meta-GGA functional, with spin. DFT starts from a learned potential's guess (PET-MAD or PET-OMat) where that lies near the starting structure, and from the starting structure too where the guess goes far. A few collinear magnetic orders are tried wherever a moment survives, and the relaxation keeps the starting symmetry unless such an order lowers it. All this is at 0 K, for perfectly ordered crystals, without zero-point energy, spin–orbit coupling, a Hubbard U or long-range dispersion forces. VASP gives the energies, forces and stresses, and our own optimiser moves the atoms and the cell, with the stress corrected for the finite cutoff. In our tests, runs on one structure settled in states up to 0.17 eV per atom apart, and volumes were up to 8% too small."}, "structure": {"cell": {"a": 5.309, "c": 10.401}, "sites": [["Zn", "2a", 0, 0, 0], ["Ga", "2b", 0, 0, 0.5], ["Ga", "2c", 0, 0.5, 0.25], ["S", "8g", 0.2411, 0.2509, 0.63]], "relaxed_in": "MS2", "starting_structure": "a calculated one from the Materials Project", "before_relaxation": {"space_group": "I-4", "cell": {"a": 5.309, "c": 10.415}, "sites": [["Zn", "2a", 0, 0, 0], ["Ga", "2b", 0, 0, 0.5], ["Ga", "2c", 0, 0.5, 0.25], ["S", "8g", 0.2409, 0.2506, 0.6301]]}}, "values": {"volume_Å3_per_atom": 20.94, "density_g_per_cm3": 3.77, "formation_energy_eV_per_atom": -0.772, "band_gap_eV": 2.85, "least_direct_gap_eV": 2.85, "magnetic_order": "none"}, "notes_on_the_results": {"notes": ["Relaxed ZnGa₂S₄: space group I-4, 7 atoms in the primitive cell, 20.94 Å³ per atom, 3.77 g/cm³", "Neighbours: Zn has 4 S at 2.34 Å [ZnS₄ tetrahedron]. Ga1 has 4 S at 2.29 Å [GaS₄ tetrahedron]. Ga2 has 4 S at 2.28 Å [GaS₄ tetrahedron, angles 107 to 114°]. S has 2 Ga at 2.28 and 2.29 Å and 1 Zn at 2.34 Å. The shortest Zn–Ga distance is 3.72 Å and Ga–Ga 3.72 Å.", "Formation energy: −0.772 eV per atom, from hcp Zn (space group P6_3/mmc), α-Ga (space group Cmce) and orthorhombic S₈ (space group Fddd).", "Magnetism: no moments survive from a start with parallel spins.", "Band gap (MS2): 2.85 eV, direct, at Γ."]}, "run_times": {"this_calculation": ["VASP, MS2 single point, 2 runs (7 atoms): 2.4 min (32 k-points, spin-polarised, light settings) and 2.6 min (128 k-points) on 4 vCPUs.", "The learned potential PET-OMat, finite-difference Hessian to precondition DFT's relaxation (7 atoms): 8 s on 4 vCPUs (AMD EPYC).", "VASP, MS2 relaxation (7 atoms, 32 k-points, 3 steps): 39 min on 16 vCPUs (AMD EPYC).", "VASP, MS2 single point with band energies (7 atoms, 75 k-points, bands at 108 k-points): 3.2 min on 16 vCPUs (AMD EPYC).", "Together these used 12 vCPU-hours."]}}